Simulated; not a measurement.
{"material": "P6₃mc AlN(10-10) on Pm-3m RuAl(100)", "what": "A dielectric film's permittivity, and the inverse capacitance of its ideal interface, calculated in r²SCAN+rVV10", "check_against_measurements": "The interface capacitance from this method failed its check against measurements, so it is only an ideal, abrupt interface's and shouldn't be taken for a real device's. On six measured capacitors it did worse than guessing, being about 60 m²/F too low for two of amorphous Al₂O₃, for which sapphire stood in, and from 7 too low to 9 too high for the others. The permittivities were far better than guessing, but also missed the bars that were set beforehand: the static one through a few crystals with soft modes, and the electronic one narrowly.", "cell": {"method": "Both lattices are from r²SCAN+rVV10 in VASP, and the electrode is strained to fit the film. This is the pair's smallest fit, whose faces needn't be those that would grow. The learned potential PET-MAD, with D3's dispersion, relaxed 32 placings and chose the endings and how the two lie. r²SCAN+rVV10 in our DFT code then relaxed the stack to 0.01 eV/Å, within any symmetry that it nearly had, and with the electrode's last 3 Å held where that potential left it. The DFT runs have no spin. It wasn't searched for unstable modes, and nothing tests whether the two would react.", "film": {"bulk_lattice_lengths_A": [3.102, 3.102, 4.972], "atoms": 96, "thickness_between_outer_atoms_A": 19.8, "plane_at_the_interface_before_relaxing": "3 Al and 3 N"}, "electrode": {"bulk_lattice_lengths_A": [2.979, 2.979, 2.979], "atoms": 40, "thickness_between_outer_atoms_A": 10.1, "plane_at_the_interface_before_relaxing": "5 Ru", "strain_in_the_plane": "+4.1% and +0.1%"}, "shortest_distance_across": "2.23 Å, from the electrode's Ru to the film's N"}, "definitions": "The permittivity is along the film's normal. For a film of thickness t, 1/C per area is t/(ε ε₀) plus this one interface's inverse capacitance, and a capacitor's other interface adds its own. t counts from where the film would begin if all its atoms had the density of its middle, and each Å by which that plane is moved into the film adds 11.29/ε m²/F. A negative value only means that the film acts thinner than t. The added oxide thickness is the same quantity in Å of SiO₂. The electrode's imperfect screening is included. A small part of that, the Fermi level's rise within its bands, was worked out from its levels outside the program. Here t counts from 0.66 Å above the electrode's highest atom. Our DFT code's own output counts t from the input's dielectric_boundary, midway between the two sides, and lacks that small part, so it prints another value.", "with_relaxed_ions": {"method": "r²SCAN+rVV10, on 8×2 k-points with 0.15 eV of Gaussian smearing. A charged sheet over the film draws in 3×10¹² electrons per cm², and the values come from a straight line through the potential's change in the film. The ions relax in its field, at 0 K, with the film free along its normal and in shear but clamped in its plane. Constant forces cancel those that the first relaxation left.", "program": "Our DFT code (PAW, 500 eV)", "known_error": "The permittivity was a median of 4% from measurements at room temperature, on 39 crystals, but four of the five measured above 30 came out 18 to 110% too high. The inverse capacitance failed its check, and in trials on about 40 stacks a thicker film, a tighter relaxation or an electrode's finer k-mesh moved it by up to 0.8 m²/F, but for one that then fell into another structure.", "errors_from_the_lines_bend_and_any_leak_alone": {"permittivity": 0.07, "inverse_capacitance_m2_per_F": 0.1}, "static_permittivity": 7.89, "inverse_interface_capacitance_m2_per_F": -1.5, "added_oxide_thickness_A": -0.5}, "with_frozen_ions": {"method": "r²SCAN+rVV10, on 8×2 k-points with 0.15 eV of Gaussian smearing. A charged sheet over the film draws in 3×10¹² electrons per cm², and the values come from a straight line through the potential's change in the film. The ions are frozen.", "program": "Our DFT code (PAW, 500 eV)", "known_error": "The permittivity was 5% too high on average, against 36 measured crystals. This inverse capacitance wasn't compared with measurements. A k-mesh twice as fine moved it by up to 0.3 m²/F on ten electrodes. VASP repeated it within 0.5 on five of the six stacks that had a value in both codes.", "errors_from_the_lines_bend_and_any_leak_alone": {"permittivity": 0.02, "inverse_capacitance_m2_per_F": 0.2}, "electronic_permittivity": 4.2, "inverse_interface_capacitance_m2_per_F": -2.1, "added_oxide_thickness_A": -0.7}, "bulk_crystal": {"method": "The dielectric response of the film's bulk crystal in r²SCAN+rVV10, along the film's normal, at 0 K and in a fixed cell", "program": "our DFT code", "known_error": "Against measurements, the electronic value was 5% too high on average (41 crystals). The static one was a median of 5% off (43), but up to 60% too high where a mode is soft, and over three times too high in rutile.", "pressure_at_this_lattice_GPa": 0.3, "static_permittivity": 7.74, "electronic_permittivity": 4.19}, "structure": {"about": "As relaxed above. The first 96 atoms are the film's.", "cell_in_the_plane_A": [[3.102, 0.0], [0.0, 14.915]], "symbols": "Al N Al N Al N Al N Al N Al N Al N Al N Al N Al N Al N Al N Al N Al N Al N Al N Al N Al N Al N Al N Al N Al N Al N Al N Al N Al N Al N Al N Al N Al N Al N Al N Al N Al N Al N Al N Al N Al N Al N Al N Al N Al N Al N Al N Al N Al N Al N Al N Al Ru Al Ru Al Ru Al Ru Al Ru Al Ru Al Ru Al Ru Al Ru Al Ru Al Ru Al Ru Al Ru Al Ru Al Ru Al Ru Al Ru Al Ru Al Ru Al Ru", "positions_A": "1.55 4.83 37.16; 1.55 3.08 37.36; 3.10 2.50 36.59; 3.10 0.60 36.52; 3.10 4.94 34.69; 3.10 3.06 34.72; 1.55 2.48 33.83; 1.55 0.58 33.82; 1.55 4.95 32.03; 1.55 3.06 32.03; 0.00 2.47 31.13; 0.00 0.57 31.13; 3.10 4.95 29.34; 3.10 3.06 29.33; 1.55 2.47 28.43; 1.55 0.57 28.43; 1.55 4.95 26.65; 1.55 3.05 26.64; 0.00 2.47 25.73; 0.00 0.57 25.73; 3.10 4.94 23.96; 3.10 3.05 23.93; 1.55 2.47 23.01; 1.55 0.58 23.01; 1.55 4.94 21.25; 1.55 3.04 21.20; 0.00 2.49 20.26; 0.00 0.57 20.26; 3.10 5.11 18.50; 0.00 3.21 18.48; 1.55 2.50 17.55; 1.55 0.62 17.63; 1.55 9.80 37.17; 1.55 8.05 37.37; 3.10 7.47 36.60; 3.10 5.57 36.52; 3.10 9.92 34.69; 3.10 8.03 34.73; 1.55 7.45 33.85; 1.55 5.55 33.83; 1.55 9.93 32.04; 1.55 8.03 32.05; 0.00 7.44 31.15; 0.00 5.54 31.14; 3.10 9.93 29.36; 3.10 8.03 29.36; 1.55 7.44 28.47; 1.55 5.54 28.45; 1.55 9.93 26.68; 1.55 8.03 26.69; 0.00 7.43 25.80; 0.00 5.53 25.76; 3.10 9.93 24.02; 3.10 8.03 24.02; 1.55 7.42 23.14; 1.55 5.52 23.06; 1.55 9.92 21.38; 1.55 8.03 21.38; 0.00 7.42 20.50; 0.00 5.54 20.37; 0.00 9.88 18.81; 0.00 8.08 18.81; 1.55 7.79 17.77; 1.55 5.90 17.68; 1.55 14.78 37.16; 1.55 13.03 37.36; 3.10 12.44 36.60; 3.10 10.54 36.53; 3.10 14.89 34.68; 3.10 13.00 34.72; 1.55 12.42 33.84; 1.55 10.52 33.83; 1.55 14.90 32.02; 1.55 13.00 32.04; 0.00 12.42 31.14; 0.00 10.52 31.15; 3.10 14.90 29.33; 3.10 13.01 29.35; 1.55 12.42 28.45; 1.55 10.52 28.47; 1.55 14.91 26.63; 1.55 13.01 26.65; 0.00 12.42 25.76; 0.00 10.52 25.80; 3.10 14.91 23.93; 3.10 13.02 23.96; 1.55 12.43 23.07; 1.55 10.54 23.14; 1.55 0.02 21.20; 1.55 13.03 21.26; 0.00 12.42 20.39; 0.00 10.55 20.52; 0.00 14.78 18.49; 0.00 12.89 18.53; 1.55 12.14 17.63; 1.55 10.28 17.81; 1.55 11.14 6.00; 3.10 12.63 7.21; 1.55 11.14 8.78; 0.00 12.61 10.21; 1.55 11.10 11.69; 0.00 12.63 13.08; 1.55 11.22 14.57; 0.00 12.82 15.86; 1.55 8.16 6.00; 3.10 9.64 7.21; 1.55 8.15 8.78; 0.00 9.64 10.25; 1.55 8.15 11.73; 0.00 9.63 13.25; 1.55 8.13 14.74; 0.00 9.84 16.14; 1.55 5.17 6.00; 3.10 6.66 7.21; 1.55 5.17 8.78; 0.00 6.67 10.24; 1.55 5.21 11.68; 0.00 6.68 13.22; 1.55 5.08 14.48; 0.00 6.34 16.11; 1.55 2.19 6.00; 3.10 3.68 7.21; 1.55 2.19 8.78; 0.00 3.70 10.21; 1.55 2.19 11.61; 0.00 3.65 13.07; 1.55 2.18 14.52; 0.00 3.58 15.90; 1.55 14.12 6.00; 3.10 0.69 7.21; 1.55 14.12 8.78; 0.00 0.69 10.19; 1.55 14.12 11.62; 0.00 0.71 13.09; 1.55 14.17 14.43; 0.00 0.65 16.03"}, "run_times": ["structure search with the learned potential PET-MAD and D3 (136 atoms): 396 s on 16 vCPUs (AMD EPYC).", "r²SCAN+rVV10 relaxation of the stack in our DFT code (136 atoms): 268 s on 16 vCPUs (AMD EPYC).", "r²SCAN+rVV10 gating of the stack with frozen ions in our DFT code (136 atoms): 451 s on 16 vCPUs (AMD EPYC).", "r²SCAN+rVV10 gating of the stack with relaxed ions in our DFT code (136 atoms): 791 s on 32 vCPUs (AMD EPYC).", "r²SCAN+rVV10 dielectric response of the bulk crystal in our DFT code (4 atoms): 18 s on 16 vCPUs (AMD EPYC)."]}